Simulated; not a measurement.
{"formula": "MnNiP", "space_group": "Pnma", "property": "Bader charges", "method": {"name": "r²SCAN, with Bader's analysis of the density", "program": "our DFT code", "known_error": "In our tests on over 100 crystals, our DFT code's and VASP's mean charges of an element differed by 0.01 e in the median, and by about 0.3 e at most, in perchlorates, where our DFT code's match a calculation with all the electrons."}, "notes": ["A Bader charge is not an oxidation state: in a salt it's usually smaller, and in an alloy it also counts how the atoms share the space.", "Our own script averages the atoms' charges, and gives any maximum of the density on a bond between two like atoms of a non-metal or metalloid to those atoms.", "Electrons between the atoms, as in an electride, count as an atom's unless the density has a maximum there.", "The remaining notes are on the crystal's structure and ground state.", "r²SCAN can give a metal moments that are too large, or that the real one lacks, and can choose the wrong order.", "r²SCAN's large moments on Mn made several metals' volumes over 5% too large in our tests."], "structure": {"cell": {"a": 5.87, "b": 3.585, "c": 6.794}, "sites": [["Mn", "4c", 0.0286, 0.25, 0.1718], ["Ni", "4c", 0.1458, 0.25, 0.5617], ["P", "4c", 0.2651, 0.25, 0.8737]], "relaxed_in": "r²SCAN", "starting_structure": "a calculated one from the Materials Project"}, "values": {"mean_charges_e": {"Mn": 0.91, "Ni": -0.01, "P": -0.9}, "mean_basin_volumes_Å3": {"Mn": 10.1, "Ni": 10.6, "P": 15.0}}, "ground_state": {"method": "r²SCAN", "program": "our DFT code", "energy_above_hull_meV_per_atom": 0, "magnetic_order": "antiferromagnetic"}, "run_times": {"this_property": ["Our DFT code, r²SCAN single point with Bader charges (12 atoms, 600 k-points, spin-polarised): 58 s on 16 vCPUs (AMD EPYC)."]}}